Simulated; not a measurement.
{"formula": "Mg8Pd2Ag", "space_group": "C2/m", "property": "electric field gradients and quadrupole couplings", "method": {"name": "r²SCAN", "program": "dft", "known_error": "In our tests on 74 crystals, 83 quadrupole couplings of various elements lay typically 10% from the measured ones, and within 25% four times in five, though small ones can be far off."}, "notes": ["The gradients are for atoms at rest. Vzz is the tensor's principal value of largest size. A coupling is the size of eQVzz/h, for the isotope's tabulated quadrupole moment Q (Stone, IAEA, INDC(NDS)-0833, 2021). A site's number counts its element's sites in the structure's order."], "caution": "Some of these results are doubtful; see the notes after them.", "structure": {"cell": {"a": 14.266, "b": 4.592, "c": 7.091, "beta": 117.04}, "sites": [["Mg", "4i", 0.1164, 0, 0.4524], ["Mg", "4i", 0.1768, 0, 0.9225], ["Mg", "4i", 0.3431, 0, 0.7795], ["Mg", "4i", 0.4626, 0, 0.2712], ["Pd", "4i", 0.2946, 0, 0.3485], ["Ag", "2a", 0, 0, 0]], "relaxed_in": "r²SCAN", "starting_structure": "a calculated one from the Alexandria database"}, "values": {"sites": {"Mg1": {"Vzz_1e21_V_per_m2": 1.15, "asymmetry": 0.79, "Vzz_axis": "towards a neighbouring Pd", "isotope": "25Mg", "quadrupole_coupling_size_MHz": 5.55, "highest_NQR_line_MHz": 1.52}, "Mg2": {"Vzz_1e21_V_per_m2": -0.65, "asymmetry": 0.32, "Vzz_axis": "at 29° to its shortest bond (to Pd)", "isotope": "25Mg", "quadrupole_coupling_size_MHz": 3.11, "highest_NQR_line_MHz": 0.916}, "Mg3": {"Vzz_1e21_V_per_m2": 0.3, "asymmetry": 0.78, "Vzz_axis": "at 80° to its shortest bond (to Pd)", "isotope": "25Mg", "quadrupole_coupling_size_MHz": 1.46, "highest_NQR_line_MHz": 0.401}, "Mg4": {"Vzz_1e21_V_per_m2": -1.14, "asymmetry": 0.08, "Vzz_axis": "along a (along its bonds to Mg and Pd)", "isotope": "25Mg", "quadrupole_coupling_size_MHz": 5.47, "highest_NQR_line_MHz": 1.64}, "Pd": {"Vzz_1e21_V_per_m2": null}, "Ag": {"Vzz_1e21_V_per_m2": 3.34, "asymmetry": 0.83}}}, "ground_state": {"method": "r²SCAN", "program": "dft", "energy_above_hull_meV_per_atom": 23, "magnetic_order": "none"}, "notes_on_the_results": {"notes": ["In 10²¹ V/m², Vzz comes out as −1.13 (asymmetry 0.23) at Pd. That isn't given as a value, since it changes much with the k-points.", "At Mg3, a coarser mesh of k-points changes the gradient by 8%.", "At Ag, a coarser mesh of k-points may change the gradient by up to a quarter, or by 0.04 × 10²¹ V/m² where it is small.", "Where the asymmetry is near 1, Vzz's sign and axis say little."]}, "run_times": {"this_property": ["r²SCAN single point with electric field gradients, 2 runs (11 atoms): 11 s (480 k-points) and 18 s (960 k-points) on 16 vCPUs (AMD EPYC)."]}}